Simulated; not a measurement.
{"property": "capture of carriers at a defect's level", "host": "3C-SiC", "formula": "SiC", "space_group": "F-43m", "defect": "an interstitial Si", "symbol": "Si_i", "level": "(+3/+2)", "series": ["Capture at the levels of Si_i in 3C-SiC", "Capture at the (+3/+2) level of Si_i in 3C-SiC, alone and with a neighbouring defect", "Capture at the (+3/+2) level of interstitials in 3C-SiC", "Capture at the (+3/+2) level of interstitial Si, in several hosts"], "method": "Every value is calculated by DFT, and not measured, in our plane-wave PAW DFT code. Each is under its method's name: the screened hybrid HSE06; DD-r²SCAN, which is r²SCAN with a share of 1/ε∞ = 0.153 of unscreened exact exchange; the middle-range hybrid HISS; or plain r²SCAN, whose gap is too narrow. The cell has 216 sites, on r²SCAN's lattice, with a shifted 2×2×2 k-mesh and smooth cutoffs centred on 390 eV (HSE06, DD-r²SCAN, HISS and r²SCAN). Each charge's start came from a search of many sites, shapes and spins in r²SCAN and HSE06. HSE06 relaxed those starts. To find two states that a downhill path joins, one charge's structure is then given the other charge and relaxed. Each method relaxed both states at those spins, and followed each along the line through the minima, with closed shells kept unpolarised. Lower electronic states were searched for at both minima's structures, and not at the other points. The points take a looser SCF tolerance than the default, which moved a test's energy by under 0.2 meV. Where the carrier leaves its orbital on the defect, the difference of the two curves is extended as a straight line. Levels have Kumagai and Oba's correction (Phys. Rev. B 89, 195205), and count from that method's own band edges. The ions beyond the cell are added, as a second vibration that a point charge displaces, to the relaxation energies, Huang–Rhys factors, light, barriers and cross-sections. Cross-sections follow Alkauskas, Yan and Van de Walle (Phys. Rev. B 90, 075202), on each method's anharmonic curves. All take HSE06's electron–phonon coupling with the bands within 26 meV of the edge, uncorrected for the cell's charge, and a point charge's Sommerfeld factor at HSE06's harmonic mean mass. That analysis is by our own code. There is no spin–orbit coupling, dispersion term, vibrational entropy or narrowing of the gap by vibrations.", "lab_check": {"result": "This kind missed most of the marks that were set before it was compared with measurements. Only its levels passed. The figures are HSE06's, mostly for Si, Ge and GaN, and no gate oxide or silicon nitride was checked.", "levels": "Passed in HSE06 and DD-r²SCAN, and missed in the other two. 55 of 57 were found, and missed by 0.13 eV on average (10% of the gap), and by up to 0.67. DD-r²SCAN's missed by 0.13, HISS's by 0.18 and r²SCAN's by 0.28. Differences within a host missed by 0.14 eV, which is 90% of their mean size, though those over 0.2 eV had the right sign in 93% of pairs. The only three in oxides (Ga₂O₃ and ZnO) were all about 0.4 eV too shallow (34 to 71% of their depth). HSE06's gaps of GaN and AlN are 8% too narrow, and the other hybrids' 5 to 16% too wide. Oxides' gaps may be further off.", "relaxation_energies": "Missed. 20 were too large by 0.17 eV on average (53% of the measured mean), as an offset and not a factor, and the other hybrids' were larger still. In GaN about 0.07 eV of that comes from how the measured ones are defined. Changes within a host were good to 28%, and those over 0.1 eV had the right sign in 96% of pairs. Ten phonon energies were 37% too low, largely as they leave out the ions beyond the cell.", "light": "Missed. All 16 energies were too low, by 0.45 eV on average (17%; DD-r²SCAN's missed by 12% and HISS's by 11%) and by up to 1.3 in ZnO, though changes over 0.2 eV within a host all had the right sign. Ten widths in GaN were within 11% on average, but their order was unreliable.", "cross_sections": "Missed badly. 30 of 44 got a value. The 16 that release under three times their relaxation energy were off by a median factor of 10, and by up to 10⁵. The other 14 were off by a median factor of about 6,000, and by up to 10¹⁰ or more, nearly all too low, as were all 7 at attractive centres.", "barriers": "Missed. The cross-sections' own had a value for only 11, which missed by 0.02 eV on average, or as much as their size. Of the 16 classical barriers on the curves, 8 were under 0.1 eV, and the rest were 0.12 to 2.3 eV. So a high barrier or a small cross-section here doesn't show that the real capture is slow."}, "known_error": "A random sample, of 69 levels of 25 defects, was repeated in HSE06 in a cell about twice as large, at one k-point. In gaps over 2 eV the levels moved by 0.3% of the gap on average, the relaxation energies by 1.5% of their mean and the barriers by 5% of theirs. In narrower gaps those were 1.3%, 7% and 27%, the last mostly in a few cases. Cross-sections typically moved under twofold, but at worst by over 10⁵ (in Ge). By the later, fuller set of those repeats, about one in nine distances between the minima, and one in seven Huang–Rhys factors, moved by 10% or more. Searching 26 crossings in all coordinates changed their barriers by about 20% of their mean, and lowered 5 by over 0.1 eV. In a small cell, VASP's HSE06 repeated 172 sums of the two relaxation energies to 0.3% of their mean in the wider gaps, and to 0.5% in the narrower. In one more it ended in another electronic state, and was 55% higher. A barrier that rests on an extended curve is rough. Searching 47 defects again, with three times the random moves, found a state that was over 0.1 eV lower at 5 of their 154 stable charges (3%), all in oxides.", "definitions": "Q is the mass-weighted distance along the straight line from the higher charge's minimum (x = 0) to the lower's (x = 1). A charge's relaxation energy is its energy at the other's structure above its own minimum. Its phonon energy is from the cell's curvature along Q about that minimum, and its Huang–Rhys factor counts the phonons in its relaxation. A barrier on the curves is the least classical energy at which the two states meet, with the carrier at its band's edge. Tunnelling or a crossing off the line can make a real activation energy far lower, and a repulsive centre's field adds to it. Marcus's is (released − λ)²/4λ, for the mean relaxation energy λ, where the two are within twofold. A capture is inverted if it releases more than the final charge's relaxation energy. Light's energies are vertical ones, between the level and that band's edge. They're given where they lie in the gap and both charges keep the carrier on the defect, and don't show that it glows. A width is at half height, for a Gaussian. It takes one vibration along the line for all those in the cell, and so is narrower than they would give wherever soft and stiff ones both take part. A cross-section is for direct capture by many phonons alone, into one final structure, and is the coefficient over √(3kT/m), with the density-of-states mass. It leaves out capture through excited or hydrogen-like states, other vibrations, Auger capture and light, so a real one can be far larger. The carrier is taken to be in its band, though many oxides trap holes by themselves. A host's atom between the sites, with an empty site beside it, has sometimes just swung aside by about 1 Å, with its bonds whole. A small v is a vacancy.", "notes_with_values_in_HSE06_unless_they_name_another_method": ["Some of these results are doubtful; see the notes after them."], "band_gap_eV": {"HSE06": 2.23, "DD-r²SCAN": 2.6, "HISS": 2.75, "r²SCAN": 1.72}, "level_above_valence_band_eV": {"HSE06": 1.72, "DD-r²SCAN": 1.95, "HISS": 2.22, "r²SCAN": 1.26}, "distance_between_the_minima_u½Å": {"HSE06": 0.33, "DD-r²SCAN": 0.38, "HISS": 0.36, "r²SCAN": 0.33}, "longest_move_of_an_atom_Å": {"HSE06": 0.02, "DD-r²SCAN": 0.03, "HISS": 0.02, "r²SCAN": 0.02}, "part_of_each_relaxation_energy_from_ions_beyond_the_cell_eV": 0.08, "states": [{"charge": 3, "net_spin_μB": 1, "structure_in_HSE06": "One Si lies between the sites, with 4 C at 1.83 Å and 6 Si at 2.37 to 2.40 Å.", "relaxation_energy_eV": {"HSE06": 0.13, "DD-r²SCAN": 0.15, "HISS": 0.14, "r²SCAN": 0.13}, "phonon_energy_meV": {"HSE06": 62, "DD-r²SCAN": 64, "HISS": 65, "r²SCAN": 63}, "Huang_Rhys_factor": {"HSE06": 1.5, "DD-r²SCAN": 1.7, "HISS": 1.6, "r²SCAN": 1.4}}, {"charge": 2, "net_spin_μB": 2, "structure_in_HSE06": "One Si lies between the sites, with 4 C at 1.83 Å and 6 Si at 2.37 to 2.40 Å.", "relaxation_energy_eV": {"HSE06": 0.12, "DD-r²SCAN": 0.13, "HISS": 0.13, "r²SCAN": 0.12}, "phonon_energy_meV": {"HSE06": 56, "DD-r²SCAN": 53, "HISS": 56, "r²SCAN": 55}, "Huang_Rhys_factor": {"HSE06": 1.4, "DD-r²SCAN": 1.6, "HISS": 1.5, "r²SCAN": 1.4}}], "electron_capture": {"reaction": "Si_i(+3) + e⁻ → Si_i(+2)", "centre": "attractive", "energy_released_eV": {"HSE06": 0.5, "DD-r²SCAN": 0.65, "HISS": 0.53, "r²SCAN": 0.46}, "barrier_rests_on_an_extended_curve_in": "HSE06, DD-r²SCAN, HISS and r²SCAN", "barrier_on_the_curves_eV": {"HSE06": 0.32, "DD-r²SCAN": 0.58, "HISS": 0.35, "r²SCAN": 0.29}, "Marcus's_barrier_eV": {"HSE06": 0.28, "DD-r²SCAN": 0.47, "HISS": 0.29, "r²SCAN": 0.23}, "emitted_light_eV": {"HSE06": 0.38, "DD-r²SCAN": 0.52, "HISS": 0.4, "r²SCAN": 0.34}, "its_width_at_0_K_eV": {"HSE06": 0.26, "DD-r²SCAN": 0.26, "HISS": 0.26, "r²SCAN": 0.25}, "absorbed_light_that_frees_the_carrier_eV": {"HSE06": 0.63, "DD-r²SCAN": 0.8, "HISS": 0.68, "r²SCAN": 0.59}, "no_cross_section": "No usable electron–phonon coupling was obtained."}, "hole_capture": {"reaction": "Si_i(+2) + h⁺ → Si_i(+3)", "centre": "repulsive", "energy_released_eV": {"HSE06": 1.72, "DD-r²SCAN": 1.95, "HISS": 2.22, "r²SCAN": 1.26}, "barrier_rests_on_an_extended_curve_in": "HSE06, DD-r²SCAN, HISS and r²SCAN", "barrier_on_the_curves_eV": {"HSE06": "over 2.5", "DD-r²SCAN": "over 2.5", "HISS": "over 2.5", "r²SCAN": 2.41}, "Marcus's_barrier_eV": {"HSE06": "over 2.5", "DD-r²SCAN": "over 2.5", "HISS": "over 2.5", "r²SCAN": "over 2.5"}, "emitted_light_eV": {"HSE06": 1.59, "DD-r²SCAN": 1.81, "HISS": 2.08, "r²SCAN": 1.13}, "its_width_at_0_K_eV": {"DD-r²SCAN": 0.28, "HISS": 0.28, "r²SCAN": 0.27}, "absorbed_light_that_frees_the_carrier_eV": {"HSE06": 1.85, "DD-r²SCAN": 2.08, "HISS": 2.35, "r²SCAN": 1.38}, "no_cross_section": "No usable electron–phonon coupling was obtained."}, "agreement_between_methods": {"the_level_lies": {"in the gap's upper half": "HSE06, DD-r²SCAN, HISS and r²SCAN"}, "the_lower_barrier_on_the_curves_is": {"the electron's": "HSE06, DD-r²SCAN, HISS and r²SCAN"}, "the_electron's_capture_is": {"inverted": "HSE06, DD-r²SCAN, HISS and r²SCAN"}, "the_hole's_capture_is": {"inverted": "HSE06, DD-r²SCAN, HISS and r²SCAN"}, "range_of_λ_among_the_hybrids_as_percent_of_its_mean": 10}, "atoms_in_HSE06": {"orbital_that_takes_the_carrier": "By Löwdin's projections at x = 0.5 and one k-point, which can make like atoms differ, it has no more than 5% on any atom, and 28% on the half of the atoms that is furthest from the defect.", "bonds_and_near_distances_that_change_most_Å_from_+3_to_+2": ["Si5–Si1 2.402 → 2.372", "Si2–Si1 2.373 → 2.396", "Si9–C4 2.015 → 1.995", "Si8–C3 1.997 → 1.978", "C4–Si7 2.016 → 1.998", "C4–Si6 2.016 → 1.998"], "columns": "atom | place at x = 0, in Å from the defect's middle | move to x = 1, in Å | moments at x = 0 and 1, in μB | Bader charges likewise", "nearest_atoms": ["Si1 | 0.00 0.00 0.00 | -0.02 0.00 0.00 | 0.05 0.08 | 3.00 2.98", "C1 | 1.05 -1.05 1.07 | 0.00 0.01 -0.01 | 0.01 0.03 | -3.01 -3.00", "C2 | 1.05 1.07 -1.05 | 0.00 -0.01 0.01 | 0.01 0.03 | -3.01 -3.00", "C3 | -1.07 -1.05 -1.05 | 0.00 -0.01 -0.01 | 0.01 0.03 | -3.01 -3.07", "C4 | -1.06 1.06 1.06 | 0.00 0.01 0.01 | 0.01 0.03 | -2.94 -3.00", "Si2 | 2.37 0.01 0.01 | 0.01 0.00 0.00 | 0.02 0.06 | 2.82 2.80", "Si3 | -0.01 0.01 -2.37 | -0.02 -0.01 0.00 | 0.02 0.05 | 2.82 2.81", "Si4 | -0.01 -2.37 0.01 | -0.02 0.00 -0.01 | 0.02 0.05 | 2.82 2.81", "Si5 | -2.40 -0.01 -0.01 | 0.01 0.00 0.00 | 0.03 0.05 | 2.81 2.81", "Si6 | 0.01 2.40 -0.01 | -0.02 0.00 0.01 | 0.03 0.06 | 2.81 2.80", "Si7 | 0.01 -0.01 2.40 | -0.02 0.01 0.00 | 0.03 0.06 | 2.81 2.80", "Si8 | -2.23 -2.20 -2.20 | 0.01 0.00 0.00 | 0.02 0.03 | 2.84 2.84", "Si9 | -2.22 2.22 2.22 | 0.01 0.00 0.00 | 0.01 0.03 | 2.83 2.83"]}, "curves_in_HSE06": {"columns": "x | Q in u½Å | the cell's energy in eV above its own minimum, of Si_i(+3) | of Si_i(+2). Brackets mark a point that the curve leaves out, as one charge's electrons are changing their state there or before it, and a dash one that wasn't obtained.", "points": ["-6.83 | -2.28 | 2.597 | –", "-5.02 | -1.68 | 1.399 | –", "-3.32 | -1.11 | 0.605 | –", "-1.68 | -0.56 | 0.152 | (0.208)", "0.00 | 0.00 | 0.000 | 0.041", "0.50 | 0.17 | 0.013 | 0.010", "1.00 | 0.33 | (0.049) | 0.000", "2.85 | 0.95 | (0.227) | 0.149", "4.67 | 1.56 | – | 0.617", "6.45 | 2.16 | – | 1.403", "8.35 | 2.79 | – | 2.600"]}, "host_crystal": {"primitive_cell_Å": ["2.1783 -2.1783 0.0000", "-2.1783 0.0000 -2.1783", "2.1783 2.1783 0.0000"], "supercell_matrix": [[-3, 0, 3], [-3, 0, -3], [-3, -6, -3]], "nearest_image_Å": 13.1, "means_over_directions_in_r²SCAN": {"optical_permittivity": 6.55, "static_permittivity": 9.86, "mean_longitudinal_optical_phonon_meV": 121}, "masses_of_one_band_and_valley_in_HSE06": {"electron": {"density_of_states": 0.32, "harmonic_mean": 0.28}, "hole": {"density_of_states": 1.7, "harmonic_mean": 0.46}}}, "notes_on_the_results": {"notes_with_values_in_HSE06_unless_they_name_another_method": ["In the search for starts Si_i(+2) had another spin within 0.1 eV, so its spin is undecided.", "In HSE06 the carrier changes its orbital on the defect between the minima. The curves keep to one orbital, so barriers beyond that change are less sure.", "In HSE06, DD-r²SCAN, HISS and r²SCAN the carrier's orbital reaches across much of the cell, so its values may depend on the cell's size."]}, "run_times": ["HSE06 relaxation and search for lower electronic states in our DFT code, 3 runs (217 atoms): 34 to 54 s each on one H100.", "HSE06 in our DFT code: both charges' relaxations, the points of both curves, and the searches for lower electronic states (217 atoms): 309 s on one H100.", "HSE06 relaxation of the perfect supercell, and band edges in the primitive cell, in our DFT code (216 atoms): 14 s on one H200.", "HSE06 electron–phonon couplings with the band edges in our DFT code (217 atoms): 202 s on one H100.", "DD-r²SCAN in our DFT code: both charges' relaxations, the points of both curves, and the searches for lower electronic states (217 atoms): 359 s on one H100.", "DD-r²SCAN relaxation of the perfect supercell, and band edges in the primitive cell, in our DFT code (216 atoms): 19 s on one H200.", "HISS in our DFT code: both charges' relaxations, the points of both curves, and the searches for lower electronic states (217 atoms): 277 s on one H100.", "HISS relaxation of the perfect supercell, and band edges in the primitive cell, in our DFT code (216 atoms): 27 s on one H200.", "r²SCAN in our DFT code: both charges' relaxations, the points of both curves, and the searches for lower electronic states (217 atoms): 1,441 s on 32 vCPUs (AMD EPYC 9755).", "r²SCAN relaxation of the perfect supercell, and band edges in the primitive cell, in our DFT code (216 atoms): 22 s on 32 vCPUs (AMD EPYC)."]}